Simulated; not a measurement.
{"material": "Ni₂In₃ on 4H-SiC(000-1)", "family": "contacts to silicon carbide", "design": {"semiconductor": "4H-SiC", "face": "(000-1)", "contact": "Ni2In3"}, "name": "Ni₂In₃ on 4H-SiC(000-1)", "semiconductor": "4H-SiC", "semiconductor_face": "(000-1)", "contact": "Ni2In3", "contact_structure": "relaxed from COD 1538148", "contact_space_group": "P-3m1", "spin": "none, so any magnetic order is left out", "terminating_element": null, "segregated_element": null, "method": "Periodic cells of alternating semiconductor and contact, each with two interfaces and its own orientation of the contact, which takes the strain. The learned potential PET-MAD chose each cell's endings and arrangement. Our DFT code then relaxed all but the semiconductor's middle in r²SCAN (PAW, 480 eV). A barrier joins r²SCAN's Fermi level to the bulk's HSE06 band edges through the electrostatic potential in that middle, with spin–orbit coupling in the valence edge. It is the named face's, and the interface energy is the mean of that face's and the opposite one's. The interface energy is against the bulk semiconductor and the strained contact, whose strain energy is the learned potential's, at the chemical potentials given, which are in the middle of any range that is left free, and against the pure element for any added atoms. That with no reservoir has each cell at the potentials that favour it least, of those that the two crystals allow. A relaxation has settled once its forces are under 0.12 eV/Å and the next step promises under 0.03 eV, or once they are under 0.35 eV/Å and two steps have gained under 0.03 eV.", "check_against_measurements": {"summary": "This method failed its comparison with measurements on such contacts. Against 8 published barriers of cleanly laid or reacted contacts on bare 6H-SiC, it was 0.39 eV off (root mean square), and 0.18 eV too high on average. Seven more, on oxygen-covered 3C-SiC, were 0.71 eV too low. Over all 15, the difference between two contacts was 0.51 eV off, which is worse than the 0.41 eV of predicting none, and had the right sign in only 12 of 23 pairs that differ by 0.2 eV or more. Most compounds, and interface energies, are unchecked. The calculated gaps are 0.11 to 0.14 eV under the measured ones in Hara's thesis (Kyoto University). So these values are this method's, and aren't known to be a real contact's.", "properties": {}}, "notes": ["on this polar face the barrier is rough, as the potential's slope in the semiconductor's middle is followed in a straight line to the face", "every interface is clean and at 0 K; the search lets the outer 3 to 4 Å of each crystal mix, which for a reactive metal can take up most or all of the contact, as that may be only 11 Å thick", "the search is short and can miss the lowest arrangement, and the barriers have no image lowering or band bending", "the k-mesh is shifted to leave out the zone's centre, so states at a band's very edge aren't sampled; a negative barrier means that the Fermi level lies in the band, and its size is rough", "VASP supplied the band edges' small steps from the k-mesh to the true extrema, and the spin–orbit shift", "the search could add or remove outer atoms, so the element that meets the contact needn't be the one that usually ends this face"], "electron_barrier_eV": 1.76, "hole_barrier_eV": 1.37, "hse06_band_gap_eV": 3.14, "interface_energy_J_per_m2": 1.62, "interface_energy_with_no_reservoir_J_per_m2": 2.01, "values_are": "means over the cells", "cells_without_a_result": 0, "barrier_standard_error_eV": 0.31, "barrier_standard_error_is": "from these cells' scatter", "chemical_potentials_against_the_elements_eV": {"Si": -0.36, "C": -0.36, "Ni": -0.28, "In": -0.19}, "cells": [{"contact_face": "(10-10)", "contact_strains_percent": [5.2, 0.9], "area_angstrom2": 49.2, "formula": "C48In19Ni16Si53", "electron_barrier_eV": 1.62, "hole_barrier_eV": 1.52, "interface_energy_J_per_m2": 1.55, "rough_electron_barrier_at_the_opposite_face_eV": 1.21, "k_mesh": [6, 4, 1], "largest_force_eV_per_angstrom": 0.118, "relaxation_settled": true, "thickest_mixed_layer_angstrom": 0.0, "contact_atoms": 35, "contact_atoms_over_3.6_angstrom_from_the_semiconductors": 19, "structure_from_the_learned_potential": {"lattice_angstrom": [[4.614, 2.664, 0.0], [-4.614, 7.991, 0.0], [1.887, -3.608, 34.211]], "species": ["In", "In", "In", "In", "Ni", "Ni", "In", "Ni", "Ni", "Si", "Si", "Si", "Si", "Si", "Si", "C", "C", "C", "C", "C", "C", "Si", "Si", "Si", "Si", "Si", "Si", "C", "C", "C", "C", "C", "C", "Si", "Si", "Si", "Si", "Si", "Si", "C", "C", "C", "C", "C", "C", "Si", "Si", "Si", "Si", "Si", "Si", "C", "C", "C", "C", "C", "C", "Si", "Si", "Si", "Si", "Si", "Si", "C", "C", "C", "C", "C", "C", "Si", "Si", "Si", "Si", "Si", "Si", "C", "C", "C", "C", "C", "C", "Si", "Si", "Si", "Si", "Si", "Si", "C", "C", "C", "C", "C", "C", "Si", "Si", "Si", "Si", "Si", "Si", "C", "C", "C", "C", "C", "C", "Si", "Si", "Si", "Si", "Si", "In", "Ni", "Ni", "Ni", "Ni", "In", "In", "In", "In", "Ni", "Ni", "In", "In", "In", "Ni", "Ni", "In", "In", "Ni", "Ni", "In", "In", "In", "In", "Ni", "Ni"], "cartesian_positions_angstrom": [[-2.847, 8.986, -14.403], [0.054, 5.359, -13.979], [-1.006, 2.565, -13.035], [-2.903, 5.827, -13.071], [-0.972, 7.614, -12.904], [1.506, 3.326, -12.911], [-0.766, 10.2, -12.79], [-3.178, 8.812, -11.9], [1.404, 6.139, -11.856], [1.533, 2.732, -10.527], [-1.485, 7.957, -10.523], [-0.02, 5.32, -10.354], [1.534, 7.987, -10.349], [3.065, 5.332, -10.339], [-4.587, 8.012, -10.262], [-3.026, 8.913, -9.788], [-1.543, 6.212, -9.776], [-0.008, 3.555, -9.774], [0.002, 8.875, -9.765], [3.069, 3.56, -9.762], [1.526, 6.214, -9.717], [-3.058, 8.891, -7.898], [0.001, 3.552, -7.873], [-1.54, 6.219, -7.873], [3.071, 3.554, -7.865], [-0.002, 8.877, -7.867], [1.532, 6.214, -7.835], [-3.075, 7.113, -7.268], [0.007, 1.775, -7.267], [-1.538, 4.442, -7.252], [-1.534, 9.771, -7.255], [1.535, 4.438, -7.246], [-0.005, 7.105, -7.246], [-1.538, 9.769, -5.353], [0.003, 1.776, -5.359], [-0.003, 7.107, -5.347], [-3.076, 7.109, -5.359], [1.538, 4.439, -5.346], [-1.537, 4.442, -5.35], [0.001, 8.883, -4.726], [1.539, 0.89, -4.726], [1.537, 6.217, -4.724], [-1.54, 6.218, -4.725], [3.078, 3.553, -4.726], [-0.001, 3.551, -4.724], [0.0, 8.879, -2.832], [1.538, 0.888, -2.832], [1.538, 6.215, -2.832], [-1.538, 6.215, -2.832], [3.076, 3.552, -2.832], [0.0, 3.552, -2.832], [-3.076, 5.327, -2.209], [-1.538, 7.991, -2.209], [-1.538, 2.664, -2.209], [0.0, 5.327, -2.209], [0.0, 0.0, -2.209], [1.538, 2.664, -2.209], [-3.076, 5.327, -0.315], [-1.538, 7.991, -0.315], [-1.538, 2.664, -0.315], [0.0, 5.327, -0.315], [0.0, 0.0, -0.315], [1.538, 2.664, -0.315], [0.0, 8.879, 0.315], [1.538, 0.888, 0.315], [1.538, 6.215, 0.315], [-1.538, 6.215, 0.315], [3.076, 3.552, 0.315], [0.0, 3.552, 0.315], [0.0, 8.879, 2.203], [1.538, 0.888, 2.203], [1.538, 6.215, 2.203], [-1.538, 6.215, 2.203], [3.076, 3.552, 2.203], [0.0, 3.552, 2.203], [-1.538, 9.767, 2.826], [0.0, 1.776, 2.826], [0.0, 7.103, 2.826], [-3.076, 7.103, 2.826], [1.538, 4.44, 2.826], [-1.538, 4.44, 2.826], [-1.53, 9.764, 4.722], [0.0, 1.775, 4.708], [-0.002, 7.104, 4.73], [-3.079, 7.098, 4.723], [1.539, 4.442, 4.719], [-1.542, 4.441, 4.724], [0.005, 8.87, 5.381], [1.538, 0.888, 5.329], [1.536, 6.216, 5.371], [-1.541, 6.214, 5.37], [3.078, 3.557, 5.341], [-0.001, 3.55, 5.342], [1.513, 0.887, 7.204], [0.006, 3.543, 7.222], [3.096, 3.545, 7.227], [-1.545, 6.21, 7.264], [1.536, 6.215, 7.266], [0.005, 8.889, 7.299], [-0.001, 0.008, 7.828], [1.546, 2.673, 7.819], [-1.563, 7.991, 7.859], [0.005, 5.306, 7.866], [-1.531, 2.66, 7.868], [-3.069, 5.319, 7.938], [-1.903, 8.313, 9.674], [1.725, 2.518, 9.69], [-0.202, 5.055, 9.736], [-1.551, 2.797, 9.749], [-2.628, 5.172, 9.811], [4.559, 2.759, 10.115], [1.308, 5.926, 11.063], [0.146, 3.2, 11.129], [2.573, 3.875, 11.254], [-2.613, 6.97, 11.327], [-0.109, 8.05, 11.573], [1.724, 1.518, 12.588], [-0.91, 5.314, 12.578], [-1.199, 2.415, 13.511], [1.084, 3.868, 13.591], [-1.336, 7.768, 13.808], [-3.63, 6.576, 13.984], [0.922, 6.335, 14.868], [3.152, 2.518, 15.133], [-1.439, 5.159, 15.09], [0.913, 1.096, 15.092], [-1.892, 7.526, 16.328], [0.32, 3.432, 16.17], [-0.106, 5.821, 17.381], [2.172, 1.898, 17.564], [-2.429, 4.53, 17.414], [-0.062, 0.568, 17.681], [-0.217, 8.369, 18.706], [1.984, 4.504, 18.632], [-2.595, 7.308, 18.854], [-0.14, 3.027, 18.784]]}, "structure_relaxed_in_r2scan": {"lattice_angstrom": [[4.614, 2.664, 0.0], [-4.614, 7.991, 0.0], [1.902, -3.609, 34.167]], "species": ["In", "In", "In", "In", "Ni", "Ni", "In", "Ni", "Ni", "Si", "Si", "Si", "Si", "Si", "Si", "C", "C", "C", "C", "C", "C", "Si", "Si", "Si", "Si", "Si", "Si", "C", "C", "C", "C", "C", "C", "Si", "Si", "Si", "Si", "Si", "Si", "C", "C", "C", "C", "C", "C", "Si", "Si", "Si", "Si", "Si", "Si", "C", "C", "C", "C", "C", "C", "Si", "Si", "Si", "Si", "Si", "Si", "C", "C", "C", "C", "C", "C", "Si", "Si", "Si", "Si", "Si", "Si", "C", "C", "C", "C", "C", "C", "Si", "Si", "Si", "Si", "Si", "Si", "C", "C", "C", "C", "C", "C", "Si", "Si", "Si", "Si", "Si", "Si", "C", "C", "C", "C", "C", "C", "Si", "Si", "Si", "Si", "Si", "In", "Ni", "Ni", "Ni", "Ni", "In", "In", "In", "In", "Ni", "Ni", "In", "In", "In", "Ni", "Ni", "In", "In", "Ni", "Ni", "In", "In", "In", "In", "Ni", "Ni"], "cartesian_positions_angstrom": [[-2.861, 8.983, -14.396], [0.037, 5.348, -13.923], [-1.0, 2.539, -13.004], [-2.92, 5.851, -13.045], [-0.989, 7.632, -12.885], [1.507, 3.302, -12.891], [-0.768, 10.203, -12.821], [-3.208, 8.795, -11.879], [1.438, 6.166, -11.807], [1.532, 2.743, -10.549], [-1.472, 7.946, -10.547], [-0.025, 5.315, -10.366], [1.542, 8.0, -10.346], [3.084, 5.33, -10.339], [-4.604, 7.999, -10.28], [-3.024, 8.91, -9.806], [-1.536, 6.212, -9.764], [-0.0, 3.558, -9.762], [0.002, 8.87, -9.754], [3.068, 3.56, -9.753], [1.529, 6.213, -9.729], [-3.057, 8.89, -7.917], [0.002, 3.551, -7.873], [-1.539, 6.218, -7.873], [3.071, 3.552, -7.87], [-0.003, 8.875, -7.87], [1.531, 6.213, -7.847], [-3.075, 7.114, -7.264], [0.009, 1.772, -7.264], [-1.54, 4.439, -7.248], [-1.536, 9.769, -7.25], [1.536, 4.439, -7.24], [-0.003, 7.103, -7.24], [-1.539, 9.767, -5.356], [0.004, 1.774, -5.362], [-0.002, 7.104, -5.348], [-3.076, 7.109, -5.362], [1.538, 4.438, -5.348], [-1.538, 4.44, -5.352], [0.001, 8.882, -4.724], [1.539, 0.889, -4.723], [1.537, 6.216, -4.72], [-1.54, 6.216, -4.723], [3.078, 3.552, -4.724], [-0.001, 3.55, -4.723], [0.0, 8.879, -2.832], [1.538, 0.888, -2.832], [1.538, 6.215, -2.832], [-1.538, 6.215, -2.832], [3.076, 3.552, -2.832], [0.0, 3.552, -2.832], [-3.076, 5.327, -2.209], [-1.538, 7.991, -2.209], [-1.538, 2.664, -2.209], [0.0, 5.327, -2.209], [0.0, 0.0, -2.209], [1.538, 2.664, -2.209], [-3.076, 5.327, -0.315], [-1.538, 7.991, -0.315], [-1.538, 2.664, -0.315], [0.0, 5.327, -0.315], [0.0, 0.0, -0.315], [1.538, 2.664, -0.315], [0.0, 8.879, 0.315], [1.538, 0.888, 0.315], [1.538, 6.215, 0.315], [-1.538, 6.215, 0.315], [3.076, 3.552, 0.315], [0.0, 3.552, 0.315], [0.0, 8.879, 2.203], [1.538, 0.888, 2.203], [1.538, 6.215, 2.203], [-1.538, 6.215, 2.203], [3.076, 3.552, 2.203], [0.0, 3.552, 2.203], [-1.538, 9.767, 2.826], [0.0, 1.776, 2.826], [0.0, 7.103, 2.826], [-3.076, 7.103, 2.826], [1.538, 4.44, 2.826], [-1.538, 4.44, 2.826], [-1.532, 9.769, 4.725], [-0.003, 1.777, 4.712], [-0.004, 7.106, 4.734], [-3.081, 7.101, 4.726], [1.537, 4.442, 4.724], [-1.544, 4.44, 4.728], [0.002, 8.876, 5.373], [1.536, 0.893, 5.326], [1.531, 6.215, 5.366], [-1.543, 6.214, 5.362], [3.076, 3.559, 5.343], [-0.003, 3.551, 5.342], [1.515, 0.892, 7.203], [0.002, 3.547, 7.226], [3.093, 3.555, 7.237], [-1.553, 6.212, 7.26], [1.529, 6.21, 7.268], [0.0, 8.896, 7.292], [0.002, 0.017, 7.832], [1.547, 2.679, 7.824], [-1.564, 7.996, 7.847], [-0.008, 5.307, 7.868], [-1.533, 2.666, 7.869], [-3.084, 5.318, 7.918], [-1.886, 8.316, 9.664], [1.736, 2.51, 9.691], [-0.265, 5.043, 9.734], [-1.555, 2.831, 9.756], [-2.667, 5.15, 9.786], [4.57, 2.772, 10.122], [1.243, 5.934, 11.013], [0.171, 3.171, 11.133], [2.567, 3.898, 11.259], [-2.584, 6.948, 11.298], [-0.105, 8.089, 11.575], [1.676, 1.479, 12.609], [-0.864, 5.321, 12.582], [-1.202, 2.445, 13.516], [1.112, 3.847, 13.604], [-1.313, 7.78, 13.8], [-3.598, 6.574, 13.985], [0.929, 6.34, 14.862], [3.165, 2.508, 15.108], [-1.42, 5.151, 15.074], [0.928, 1.07, 15.136], [-1.865, 7.513, 16.333], [0.345, 3.429, 16.165], [-0.079, 5.804, 17.366], [2.194, 1.898, 17.557], [-2.409, 4.511, 17.387], [-0.064, 0.55, 17.671], [-0.188, 8.35, 18.706], [1.996, 4.503, 18.639], [-2.609, 7.34, 18.844], [-0.121, 2.996, 18.765]]}}, {"contact_face": "(0001)", "contact_strains_percent": [5.2, 5.2], "area_angstrom2": 73.7, "formula": "C72In36Ni27Si81", "electron_barrier_eV": 1.32, "hole_barrier_eV": 1.82, "interface_energy_J_per_m2": 1.56, "rough_electron_barrier_at_the_opposite_face_eV": 1.02, "k_mesh": [4, 4, 1], "largest_force_eV_per_angstrom": 0.114, "relaxation_settled": true, "thickest_mixed_layer_angstrom": 0.0, "contact_atoms": 63, "contact_atoms_over_3.6_angstrom_from_the_semiconductors": 44, "structure_from_the_learned_potential": {"lattice_angstrom": [[9.227, 0.0, 0.0], [4.614, 7.991, 0.0], [-2.183, 1.382, 38.3]], "species": ["In", "In", "In", "In", "In", "In", "In", "In", "Ni", "Ni", "Ni", "Si", "Si", "Si", "Si", "Si", "Si", "Si", "Si", "Si", "C", "C", "C", "C", "C", "C", "C", "C", "C", "Si", "Si", "Si", "Si", "Si", "Si", "Si", "Si", "Si", "C", "C", "C", "C", "C", "C", "C", "C", "C", "Si", "Si", "Si", "Si", "Si", "Si", "Si", "Si", "Si", "C", "C", "C", "C", "C", "C", "C", "C", "C", "Si", "Si", "Si", "Si", "Si", "Si", "Si", "Si", "Si", "C", "C", "C", "C", "C", "C", "C", "C", "C", "Si", "Si", "Si", "Si", "Si", "Si", "Si", "Si", "Si", "C", "C", "C", "C", "C", "C", "C", "C", "C", "Si", "Si", "Si", "Si", "Si", "Si", "Si", "Si", "Si", "C", "C", "C", "C", "C", "C", "C", "C", "C", "Si", "Si", "Si", "Si", "Si", "Si", "Si", "Si", "Si", "C", "C", "C", "C", "C", "C", "C", "C", "C", "Si", "Si", "Si", "Si", "Si", "Si", "Si", "Si", "Si", "C", "C", "C", "C", "C", "C", "C", "C", "C", "Si", "Si", "Si", "Si", "Si", "Si", "Si", "Si", "Si", "Ni", "Ni", "Ni", "Ni", "Ni", "Ni", "Ni", "In", "In", "In", "In", "Ni", "In", "In", "In", "In", "In", "In", "In", "In", "Ni", "Ni", "Ni", "Ni", "In", "In", "In", "In", "Ni", "Ni", "Ni", "Ni", "In", "In", "In", "In", "In", "In", "In", "In", "Ni", "Ni", "Ni", "Ni", "In", "In", "In", "In", "Ni", "Ni", "Ni", "Ni"], "cartesian_positions_angstrom": [[6.972, 6.633, -14.386], [9.228, 2.711, -14.364], [11.482, 6.636, -14.387], [4.614, 2.666, -14.308], [4.615, 7.978, -12.954], [4.611, 0.058, -12.912], [6.878, 3.972, -12.909], [2.352, 3.973, -12.918], [7.628, 6.254, -11.858], [10.834, 6.257, -11.857], [9.234, 3.487, -11.85], [4.613, 7.996, -10.391], [4.614, 2.666, -10.406], [7.675, 2.67, -10.391], [6.145, 0.016, -10.393], [6.145, 5.319, -10.392], [3.082, 5.319, -10.392], [3.085, 0.015, -10.392], [1.552, 2.669, -10.39], [9.228, 5.334, -10.362], [4.612, 6.21, -9.79], [1.546, 0.896, -9.791], [7.682, 0.897, -9.79], [6.142, 3.551, -9.752], [4.614, 0.902, -9.751], [3.084, 3.55, -9.754], [7.686, 6.222, -9.745], [9.226, 3.554, -9.743], [10.768, 6.222, -9.745], [4.614, 6.214, -7.878], [7.686, 0.893, -7.878], [1.542, 0.893, -7.878], [6.149, 3.553, -7.859], [4.614, 0.894, -7.858], [3.08, 3.552, -7.859], [9.228, 3.553, -7.86], [7.688, 6.218, -7.861], [10.768, 6.218, -7.861], [6.15, 7.106, -7.264], [12.305, 7.107, -7.264], [9.227, 1.776, -7.264], [9.228, 7.105, -7.256], [6.153, 1.778, -7.253], [7.69, 4.442, -7.255], [3.075, 1.778, -7.253], [4.614, 4.444, -7.253], [10.766, 4.442, -7.255], [6.153, 1.777, -5.349], [7.69, 4.442, -5.349], [9.228, 7.105, -5.35], [9.228, 1.775, -5.354], [10.766, 4.441, -5.349], [12.306, 7.106, -5.354], [3.076, 1.777, -5.349], [4.614, 4.442, -5.349], [6.15, 7.106, -5.354], [7.69, 0.889, -4.727], [9.228, 3.551, -4.728], [10.767, 6.218, -4.728], [1.538, 0.889, -4.727], [3.076, 3.553, -4.725], [4.614, 6.218, -4.727], [4.614, 0.889, -4.725], [6.152, 3.553, -4.725], [7.688, 6.218, -4.728], [7.69, 0.888, -2.832], [9.227, 3.552, -2.832], [10.765, 6.215, -2.832], [1.538, 0.888, -2.832], [3.076, 3.552, -2.832], [4.614, 6.215, -2.832], [4.614, 0.888, -2.832], [6.152, 3.552, -2.832], [7.69, 6.215, -2.832], [0.0, 0.0, -2.209], [1.538, 2.664, -2.209], [3.076, 5.327, -2.209], [3.076, 0.0, -2.209], [4.614, 2.664, -2.209], [6.152, 5.327, -2.209], [6.152, 0.0, -2.209], [7.69, 2.664, -2.209], [9.227, 5.327, -2.209], [0.0, 0.0, -0.315], [1.538, 2.664, -0.315], [3.076, 5.327, -0.315], [3.076, 0.0, -0.315], [4.614, 2.664, -0.315], [6.152, 5.327, -0.315], [6.152, 0.0, -0.315], [7.69, 2.664, -0.315], [9.227, 5.327, -0.315], [7.69, 0.888, 0.315], [9.227, 3.552, 0.315], [10.765, 6.215, 0.315], [1.538, 0.888, 0.315], [3.076, 3.552, 0.315], [4.614, 6.215, 0.315], [4.614, 0.888, 0.315], [6.152, 3.552, 0.315], [7.69, 6.215, 0.315], [7.69, 0.888, 2.203], [9.227, 3.552, 2.203], [10.765, 6.215, 2.203], [1.538, 0.888, 2.203], [3.076, 3.552, 2.203], [4.614, 6.215, 2.203], [4.614, 0.888, 2.203], [6.152, 3.552, 2.203], [7.69, 6.215, 2.203], [6.152, 1.776, 2.826], [7.69, 4.44, 2.826], [9.227, 7.103, 2.826], [9.227, 1.776, 2.826], [10.765, 4.44, 2.826], [12.303, 7.103, 2.826], [3.076, 1.776, 2.826], [4.614, 4.44, 2.826], [6.152, 7.103, 2.826], [6.146, 1.777, 4.7], [7.7, 4.443, 4.729], [9.229, 7.094, 4.729], [9.231, 1.783, 4.72], [10.758, 4.444, 4.727], [12.296, 7.098, 4.716], [3.073, 1.773, 4.712], [4.612, 4.442, 4.707], [6.161, 7.1, 4.726], [7.684, 0.892, 5.311], [9.233, 3.556, 5.399], [10.76, 6.209, 5.394], [1.54, 0.887, 5.36], [3.068, 3.552, 5.338], [4.614, 6.215, 5.338], [4.61, 0.882, 5.339], [6.155, 3.555, 5.325], [7.701, 6.211, 5.401], [7.676, 0.893, 7.167], [6.153, 3.557, 7.193], [4.612, 6.221, 7.212], [3.073, 3.552, 7.213], [4.614, 0.878, 7.216], [1.527, 0.878, 7.244], [10.76, 6.208, 7.313], [7.706, 6.203, 7.319], [9.233, 3.557, 7.317], [4.617, 2.651, 7.77], [9.196, 0.006, 7.808], [6.154, 0.02, 7.838], [7.671, 2.654, 7.841], [6.14, 5.329, 7.855], [3.098, 5.326, 7.869], [3.073, 0.009, 7.893], [1.556, 2.642, 7.902], [9.234, 5.317, 8.034], [4.646, 2.939, 9.599], [8.856, 0.119, 9.65], [5.909, 5.086, 9.712], [6.399, 0.167, 9.707], [7.575, 2.442, 9.714], [3.387, 5.136, 9.732], [3.128, 0.15, 9.769], [1.721, 2.54, 9.783], [9.246, 5.314, 10.037], [1.293, 0.639, 10.998], [9.395, 7.423, 11.041], [4.699, 6.418, 11.068], [7.407, 4.186, 11.083], [11.085, 4.296, 11.097], [5.892, 1.89, 11.09], [3.421, 1.926, 11.13], [9.188, 2.542, 12.078], [7.132, 6.625, 12.163], [11.561, 6.705, 12.266], [4.689, 3.997, 12.359], [9.295, 5.245, 12.544], [4.714, 0.702, 13.392], [4.761, 7.916, 13.478], [11.324, 3.888, 13.75], [7.267, 3.951, 13.793], [2.389, 1.302, 15.165], [4.703, 5.277, 15.146], [7.098, 1.285, 15.144], [9.339, 5.721, 15.105], [0.136, -0.011, 16.127], [2.421, 4.018, 16.279], [4.737, 0.191, 16.109], [7.033, 4.022, 16.314], [9.344, 2.742, 16.938], [11.665, 6.695, 16.994], [4.733, 2.717, 17.002], [7.025, 6.692, 17.004], [2.418, 1.369, 17.704], [4.735, 5.363, 17.688], [7.055, 1.37, 17.698], [9.346, 5.395, 17.646], [0.115, 0.071, 18.738], [2.416, 4.028, 18.808], [4.739, 0.06, 18.727], [7.046, 4.022, 18.83], [2.429, 1.355, 20.273], [4.724, 5.398, 20.267], [7.04, 1.35, 20.296], [9.354, 5.404, 20.25], [0.117, 0.048, 21.375], [2.426, 4.047, 21.399], [4.741, 0.048, 21.369], [7.047, 4.032, 21.409], [9.347, 2.714, 22.079], [11.655, 6.714, 22.096], [4.741, 2.712, 22.078], [7.041, 6.701, 22.073], [2.431, 1.471, 22.798], [4.662, 5.333, 22.799], [7.047, 1.385, 22.868], [9.419, 5.341, 22.786]]}, "structure_relaxed_in_r2scan": {"lattice_angstrom": [[9.227, 0.0, 0.0], [4.614, 7.991, 0.0], [-2.181, 1.36, 38.304]], "species": ["In", "In", "In", "In", "In", "In", "In", "In", "Ni", "Ni", "Ni", "Si", "Si", "Si", "Si", "Si", "Si", "Si", "Si", "Si", "C", "C", "C", "C", "C", "C", "C", "C", "C", "Si", "Si", "Si", "Si", "Si", "Si", "Si", "Si", "Si", "C", "C", "C", "C", "C", "C", "C", "C", "C", "Si", "Si", "Si", "Si", "Si", "Si", "Si", "Si", "Si", "C", "C", "C", "C", "C", "C", "C", "C", "C", "Si", "Si", "Si", "Si", "Si", "Si", "Si", "Si", "Si", "C", "C", "C", "C", "C", "C", "C", "C", "C", "Si", "Si", "Si", "Si", "Si", "Si", "Si", "Si", "Si", "C", "C", "C", "C", "C", "C", "C", "C", "C", "Si", "Si", "Si", "Si", "Si", "Si", "Si", "Si", "Si", "C", "C", "C", "C", "C", "C", "C", "C", "C", "Si", "Si", "Si", "Si", "Si", "Si", "Si", "Si", "Si", "C", "C", "C", "C", "C", "C", "C", "C", "C", "Si", "Si", "Si", "Si", "Si", "Si", "Si", "Si", "Si", "C", "C", "C", "C", "C", "C", "C", "C", "C", "Si", "Si", "Si", "Si", "Si", "Si", "Si", "Si", "Si", "Ni", "Ni", "Ni", "Ni", "Ni", "Ni", "Ni", "In", "In", "In", "In", "Ni", "In", "In", "In", "In", "In", "In", "In", "In", "Ni", "Ni", "Ni", "Ni", "In", "In", "In", "In", "Ni", "Ni", "Ni", "Ni", "In", "In", "In", "In", "In", "In", "In", "In", "Ni", "Ni", "Ni", "Ni", "In", "In", "In", "In", "Ni", "Ni", "Ni", "Ni"], "cartesian_positions_angstrom": [[6.976, 6.642, -14.39], [9.224, 2.718, -14.373], [11.5, 6.656, -14.398], [4.614, 2.677, -14.321], [4.61, 7.985, -12.947], [4.61, 0.043, -12.909], [6.877, 3.984, -12.906], [2.328, 3.992, -12.92], [7.611, 6.268, -11.834], [10.846, 6.269, -11.836], [9.228, 3.456, -11.832], [4.612, 7.989, -10.411], [4.621, 2.664, -10.432], [7.674, 2.66, -10.392], [6.148, 0.018, -10.396], [6.141, 5.316, -10.394], [3.087, 5.316, -10.4], [3.079, 0.015, -10.39], [1.551, 2.659, -10.393], [9.228, 5.33, -10.382], [4.614, 6.208, -9.78], [1.541, 0.89, -9.779], [7.684, 0.892, -9.779], [6.145, 3.547, -9.751], [4.612, 0.899, -9.754], [3.086, 3.544, -9.761], [7.688, 6.216, -9.74], [9.228, 3.552, -9.742], [10.768, 6.217, -9.743], [4.614, 6.209, -7.883], [7.685, 0.892, -7.882], [1.542, 0.891, -7.882], [6.148, 3.549, -7.866], [4.613, 0.894, -7.868], [3.081, 3.548, -7.871], [9.227, 3.551, -7.87], [7.689, 6.216, -7.869], [10.767, 6.217, -7.871], [6.15, 7.104, -7.255], [12.306, 7.105, -7.255], [9.228, 1.775, -7.255], [9.228, 7.104, -7.248], [6.152, 1.776, -7.241], [7.691, 4.44, -7.246], [3.075, 1.776, -7.241], [4.614, 4.44, -7.242], [10.766, 4.44, -7.25], [6.153, 1.776, -5.351], [7.69, 4.44, -5.352], [9.228, 7.104, -5.353], [9.228, 1.775, -5.358], [10.766, 4.44, -5.354], [12.306, 7.104, -5.358], [3.076, 1.776, -5.351], [4.614, 4.44, -5.352], [6.15, 7.104, -5.358], [7.69, 0.888, -4.721], [9.228, 3.551, -4.722], [10.767, 6.216, -4.722], [1.537, 0.888, -4.721], [3.076, 3.552, -4.72], [4.614, 6.216, -4.722], [4.614, 0.888, -4.719], [6.152, 3.552, -4.72], [7.689, 6.216, -4.722], [7.69, 0.888, -2.832], [9.227, 3.552, -2.832], [10.765, 6.215, -2.832], [1.538, 0.888, -2.832], [3.076, 3.552, -2.832], [4.614, 6.215, -2.832], [4.614, 0.888, -2.832], [6.152, 3.552, -2.832], [7.69, 6.215, -2.832], [0.0, 0.0, -2.209], [1.538, 2.664, -2.209], [3.076, 5.327, -2.209], [3.076, 0.0, -2.209], [4.614, 2.664, -2.209], [6.152, 5.327, -2.209], [6.152, 0.0, -2.209], [7.69, 2.664, -2.209], [9.227, 5.327, -2.209], [0.0, 0.0, -0.315], [1.538, 2.664, -0.315], [3.076, 5.327, -0.315], [3.076, 0.0, -0.315], [4.614, 2.664, -0.315], [6.152, 5.327, -0.315], [6.152, 0.0, -0.315], [7.69, 2.664, -0.315], [9.227, 5.327, -0.315], [7.69, 0.888, 0.315], [9.227, 3.552, 0.315], [10.765, 6.215, 0.315], [1.538, 0.888, 0.315], [3.076, 3.552, 0.315], [4.614, 6.215, 0.315], [4.614, 0.888, 0.315], [6.152, 3.552, 0.315], [7.69, 6.215, 0.315], [7.69, 0.888, 2.203], [9.227, 3.552, 2.203], [10.765, 6.215, 2.203], [1.538, 0.888, 2.203], [3.076, 3.552, 2.203], [4.614, 6.215, 2.203], [4.614, 0.888, 2.203], [6.152, 3.552, 2.203], [7.69, 6.215, 2.203], [6.152, 1.776, 2.826], [7.69, 4.44, 2.826], [9.227, 7.103, 2.826], [9.227, 1.776, 2.826], [10.765, 4.44, 2.826], [12.303, 7.103, 2.826], [3.076, 1.776, 2.826], [4.614, 4.44, 2.826], [6.152, 7.103, 2.826], [6.144, 1.777, 4.705], [7.7, 4.445, 4.734], [9.228, 7.095, 4.736], [9.232, 1.785, 4.725], [10.758, 4.444, 4.732], [12.295, 7.098, 4.722], [3.073, 1.772, 4.717], [4.611, 4.442, 4.71], [6.16, 7.1, 4.733], [7.683, 0.894, 5.301], [9.232, 3.558, 5.394], [10.761, 6.209, 5.391], [1.54, 0.888, 5.352], [3.069, 3.552, 5.334], [4.613, 6.213, 5.334], [4.61, 0.882, 5.338], [6.154, 3.557, 5.319], [7.698, 6.213, 5.398], [7.678, 0.896, 7.16], [6.155, 3.558, 7.19], [4.611, 6.226, 7.216], [3.071, 3.548, 7.212], [4.616, 0.88, 7.224], [1.531, 0.883, 7.247], [10.759, 6.21, 7.322], [7.708, 6.208, 7.331], [9.232, 3.563, 7.325], [4.619, 2.658, 7.764], [9.197, 0.011, 7.789], [6.164, 0.025, 7.835], [7.669, 2.654, 7.831], [6.134, 5.33, 7.855], [3.101, 5.321, 7.865], [3.072, 0.018, 7.896], [1.556, 2.644, 7.9], [9.234, 5.322, 8.028], [4.636, 2.886, 9.602], [8.875, 0.14, 9.635], [5.9, 5.087, 9.716], [6.395, 0.199, 9.709], [7.562, 2.441, 9.709], [3.377, 5.137, 9.731], [3.128, 0.175, 9.779], [1.724, 2.536, 9.792], [9.238, 5.328, 10.045], [1.29, 0.637, 11.002], [9.399, 7.414, 11.018], [4.677, 6.43, 11.05], [7.423, 4.214, 11.062], [11.063, 4.323, 11.07], [5.892, 1.915, 11.118], [3.412, 1.938, 11.169], [9.178, 2.554, 12.066], [7.15, 6.666, 12.186], [11.531, 6.73, 12.263], [4.695, 4.004, 12.396], [9.289, 5.257, 12.546], [4.712, 0.716, 13.387], [4.742, 7.926, 13.468], [11.324, 3.894, 13.733], [7.281, 3.988, 13.794], [2.385, 1.303, 15.165], [4.683, 5.256, 15.156], [7.097, 1.292, 15.127], [9.36, 5.7, 15.127], [0.145, -0.026, 16.126], [2.434, 4.013, 16.272], [4.768, 0.208, 16.095], [7.031, 4.004, 16.312], [9.345, 2.73, 16.941], [11.663, 6.689, 16.983], [4.73, 2.71, 17.001], [7.022, 6.67, 16.978], [2.416, 1.333, 17.712], [4.727, 5.345, 17.706], [7.043, 1.351, 17.699], [9.329, 5.372, 17.668], [0.131, 0.055, 18.73], [2.42, 4.029, 18.787], [4.74, 0.033, 18.713], [7.058, 4.026, 18.824], [2.437, 1.354, 20.283], [4.715, 5.384, 20.28], [7.037, 1.337, 20.295], [9.364, 5.387, 20.267], [0.139, 0.056, 21.378], [2.442, 4.05, 21.38], [4.763, 0.053, 21.365], [7.074, 4.03, 21.412], [9.349, 2.701, 22.088], [11.657, 6.701, 22.102], [4.74, 2.705, 22.083], [7.059, 6.697, 22.085], [2.42, 1.464, 22.82], [4.647, 5.311, 22.82], [7.018, 1.357, 22.874], [9.417, 5.313, 22.813]]}}, {"contact_face": "(10-10)", "contact_strains_percent": [0.9, -6.5], "area_angstrom2": 65.5, "formula": "C64In30Ni23Si68", "electron_barrier_eV": 2.36, "hole_barrier_eV": 0.78, "interface_energy_J_per_m2": 1.75, "rough_electron_barrier_at_the_opposite_face_eV": 1.18, "k_mesh": [6, 2, 1], "largest_force_eV_per_angstrom": 0.104, "relaxation_settled": true, "thickest_mixed_layer_angstrom": 0.8, "contact_atoms": 53, "contact_atoms_over_3.6_angstrom_from_the_semiconductors": 28, "structure_from_the_learned_potential": {"lattice_angstrom": [[4.614, 2.664, 0.0], [-6.152, 10.655, 0.0], [2.737, 0.32, 35.223]], "species": ["In", "Ni", "In", "Ni", "In", "Ni", "In", "In", "In", "In", "In", "In", "Ni", "Ni", "Si", "Ni", "Ni", "Si", "Si", "Si", "Si", "Si", "Si", "Si", "Si", "C", "C", "C", "C", "C", "C", "C", "C", "Si", "Si", "Si", "Si", "Si", "Si", "Si", "Si", "C", "C", "C", "C", "C", "C", "C", "C", "Si", "Si", "Si", "Si", "Si", "Si", "Si", "Si", "C", "C", "C", "C", "C", "C", "C", "C", "Si", "Si", "Si", "Si", "Si", "Si", "Si", "Si", "C", "C", "C", "C", "C", "C", "C", "C", "Si", "Si", "Si", "Si", "Si", "Si", "Si", "Si", "C", "C", "C", "C", "C", "C", "C", "C", "Si", "Si", "Si", "Si", "Si", "Si", "Si", "Si", "C", "C", "C", "C", "C", "C", "C", "C", "Si", "Si", "Si", "Si", "Si", "Si", "Si", "Si", "C", "C", "C", "C", "C", "C", "C", "C", "Si", "Si", "Si", "Si", "Si", "Si", "Si", "Si", "C", "C", "C", "C", "C", "C", "C", "C", "Si", "Si", "Ni", "Si", "Ni", "In", "In", "In", "Ni", "Ni", "Ni", "Ni", "Ni", "In", "In", "In", "In", "In", "In", "In", "In", "In", "Ni", "Ni", "Ni", "Ni", "Ni", "Ni", "In", "In", "In", "In", "In", "In", "In", "In", "In", "Ni", "Ni", "Ni"], "cartesian_positions_angstrom": [[-4.239, 10.348, -15.481], [0.17, 8.219, -15.448], [-2.066, 6.658, -15.451], [-1.822, 11.657, -15.335], [-0.051, 3.075, -15.388], [2.453, 4.223, -15.32], [1.682, 6.488, -14.403], [-4.478, 7.818, -13.869], [4.331, 2.984, -13.411], [-2.787, 10.785, -13.08], [-0.875, 7.755, -12.99], [1.436, 3.484, -12.914], [-1.202, 2.741, -12.892], [-2.928, 5.912, -12.797], [-0.936, 4.937, -12.5], [1.094, 6.124, -11.979], [-3.066, 8.55, -11.817], [-1.493, 2.687, -10.525], [4.6, 2.683, -10.487], [-3.055, 5.393, -10.482], [-3.081, 10.649, -10.402], [1.547, 2.695, -10.391], [-0.013, 10.638, -10.362], [-1.508, 7.967, -10.281], [-0.042, 5.311, -10.241], [1.528, 0.89, -9.835], [-1.544, 11.556, -9.822], [3.095, 3.57, -9.806], [1.565, 6.244, -9.811], [0.008, 8.885, -9.743], [-3.078, 8.887, -9.732], [0.007, 3.534, -9.717], [-1.552, 6.221, -9.667], [-4.62, 11.544, -7.906], [3.082, 3.565, -7.907], [-1.543, 11.548, -7.898], [1.548, 6.225, -7.898], [0.008, 8.881, -7.852], [0.002, 3.542, -7.851], [-3.078, 8.877, -7.848], [-1.545, 6.217, -7.811], [-3.082, 12.435, -7.287], [-4.62, 9.772, -7.272], [1.545, 4.449, -7.269], [-1.539, 9.775, -7.259], [0.005, 1.766, -7.256], [0.011, 7.105, -7.245], [-1.538, 4.434, -7.237], [-3.082, 7.113, -7.223], [-3.079, 12.434, -5.37], [0.002, 1.772, -5.357], [-1.538, 9.775, -5.352], [-4.617, 9.773, -5.36], [0.007, 7.104, -5.347], [-3.078, 7.108, -5.334], [1.543, 4.442, -5.362], [-1.538, 4.435, -5.344], [-1.54, 11.549, -4.731], [1.54, 0.889, -4.729], [-0.004, 8.881, -4.72], [-3.078, 8.887, -4.725], [1.54, 6.213, -4.719], [-1.536, 6.217, -4.722], [3.077, 3.55, -4.73], [0.005, 3.55, -4.728], [-1.538, 11.543, -2.832], [1.538, 0.888, -2.832], [0.0, 8.879, -2.832], [-3.076, 8.879, -2.832], [1.538, 6.215, -2.832], [-1.538, 6.215, -2.832], [3.076, 3.552, -2.832], [0.0, 3.552, -2.832], [0.0, 10.655, -2.209], [-3.076, 10.655, -2.209], [-3.076, 5.327, -2.209], [-1.538, 7.991, -2.209], [-1.538, 2.664, -2.209], [0.0, 5.327, -2.209], [0.0, 0.0, -2.209], [1.538, 2.664, -2.209], [0.0, 10.655, -0.315], [-3.076, 10.655, -0.315], [-3.076, 5.327, -0.315], [-1.538, 7.991, -0.315], [-1.538, 2.664, -0.315], [0.0, 5.327, -0.315], [0.0, 0.0, -0.315], [1.538, 2.664, -0.315], [-1.538, 11.543, 0.315], [1.538, 0.888, 0.315], [0.0, 8.879, 0.315], [-3.076, 8.879, 0.315], [1.538, 6.215, 0.315], [-1.538, 6.215, 0.315], [3.076, 3.552, 0.315], [0.0, 3.552, 0.315], [-1.538, 11.543, 2.203], [1.538, 0.888, 2.203], [0.0, 8.879, 2.203], [-3.076, 8.879, 2.203], [1.538, 6.215, 2.203], [-1.538, 6.215, 2.203], [3.076, 3.552, 2.203], [0.0, 3.552, 2.203], [-3.076, 12.431, 2.826], [0.0, 1.776, 2.826], [-1.538, 9.767, 2.826], [-4.614, 9.767, 2.826], [0.0, 7.103, 2.826], [-3.076, 7.103, 2.826], [1.538, 4.44, 2.826], [-1.538, 4.44, 2.826], [-3.07, 12.435, 4.743], [0.004, 1.779, 4.751], [-1.538, 9.768, 4.718], [-4.616, 9.769, 4.732], [-0.003, 7.097, 4.716], [-3.087, 7.098, 4.71], [1.547, 4.437, 4.736], [-1.539, 4.438, 4.726], [-1.539, 11.543, 5.365], [1.548, 0.891, 5.389], [-0.011, 8.868, 5.319], [-3.075, 8.875, 5.32], [1.539, 6.208, 5.337], [-1.55, 6.217, 5.325], [3.082, 3.551, 5.393], [0.007, 3.562, 5.378], [-3.076, 8.827, 7.207], [-1.598, 6.231, 7.224], [1.544, 6.228, 7.239], [-0.026, 8.85, 7.22], [-0.019, 3.584, 7.292], [-1.505, 11.532, 7.281], [-4.601, 11.525, 7.306], [3.114, 3.571, 7.324], [0.012, 10.62, 7.781], [1.507, 7.981, 7.816], [-0.036, 5.388, 7.836], [-1.534, 2.687, 7.866], [-1.554, 7.986, 7.863], [-3.047, 10.598, 7.865], [-6.123, 10.638, 7.9], [1.54, 2.677, 7.914], [-0.227, 6.126, 9.574], [-2.782, 10.118, 9.664], [1.42, 7.753, 9.746], [1.515, 2.745, 9.793], [-1.554, 8.097, 9.927], [-4.164, 7.414, 9.908], [-1.554, 3.064, 10.114], [-5.911, 10.552, 10.169], [0.729, 4.553, 10.882], [-3.506, 11.825, 10.912], [-1.484, 5.672, 11.43], [-3.755, 9.349, 11.568], [0.391, 2.135, 11.682], [0.744, 7.081, 12.094], [-1.425, 10.69, 12.088], [2.758, 3.516, 12.226], [-2.104, 7.786, 12.904], [-0.131, 4.24, 13.256], [-4.237, 11.332, 13.286], [-4.662, 8.643, 14.513], [-0.608, 1.578, 14.681], [-2.656, 5.178, 14.571], [-2.362, 9.923, 14.512], [1.679, 2.905, 14.637], [-0.394, 6.545, 14.529], [-4.756, 10.978, 15.813], [-0.674, 3.93, 15.849], [-2.657, 7.502, 15.666], [-2.459, 12.259, 15.888], [1.566, 5.272, 15.87], [-0.396, 8.817, 15.971], [1.074, 2.518, 17.189], [-1.073, 6.122, 17.176], [-3.064, 9.572, 17.159], [-5.703, 10.451, 18.361], [-1.598, 3.304, 18.345], [-3.689, 6.971, 18.504], [-3.43, 11.748, 18.469], [0.686, 4.703, 18.422], [-1.378, 8.273, 18.61]]}, "structure_relaxed_in_r2scan": {"lattice_angstrom": [[4.614, 2.664, 0.0], [-6.152, 10.655, 0.0], [2.72, 0.322, 35.188]], "species": ["In", "Ni", "In", "Ni", "In", "Ni", "In", "In", "In", "In", "In", "In", "Ni", "Ni", "Si", "Ni", "Ni", "Si", "Si", "Si", "Si", "Si", "Si", "Si", "Si", "C", "C", "C", "C", "C", "C", "C", "C", "Si", "Si", "Si", "Si", "Si", "Si", "Si", "Si", "C", "C", "C", "C", "C", "C", "C", "C", "Si", "Si", "Si", "Si", "Si", "Si", "Si", "Si", "C", "C", "C", "C", "C", "C", "C", "C", "Si", "Si", "Si", "Si", "Si", "Si", "Si", "Si", "C", "C", "C", "C", "C", "C", "C", "C", "Si", "Si", "Si", "Si", "Si", "Si", "Si", "Si", "C", "C", "C", "C", "C", "C", "C", "C", "Si", "Si", "Si", "Si", "Si", "Si", "Si", "Si", "C", "C", "C", "C", "C", "C", "C", "C", "Si", "Si", "Si", "Si", "Si", "Si", "Si", "Si", "C", "C", "C", "C", "C", "C", "C", "C", "Si", "Si", "Si", "Si", "Si", "Si", "Si", "Si", "C", "C", "C", "C", "C", "C", "C", "C", "Si", "Si", "Ni", "Si", "Ni", "In", "In", "In", "Ni", "Ni", "Ni", "Ni", "Ni", "In", "In", "In", "In", "In", "In", "In", "In", "In", "Ni", "Ni", "Ni", "Ni", "Ni", "Ni", "In", "In", "In", "In", "In", "In", "In", "In", "In", "Ni", "Ni", "Ni"], "cartesian_positions_angstrom": [[-4.241, 10.332, -15.485], [0.179, 8.214, -15.418], [-2.063, 6.636, -15.413], [-1.84, 11.663, -15.312], [-0.032, 3.081, -15.361], [2.513, 4.173, -15.252], [1.673, 6.441, -14.4], [-4.503, 7.82, -13.829], [4.438, 2.962, -13.357], [-2.877, 10.85, -13.072], [-0.869, 7.762, -12.976], [1.514, 3.464, -12.9], [-1.169, 2.743, -12.85], [-2.905, 5.883, -12.778], [-0.872, 4.949, -12.589], [1.126, 6.125, -11.942], [-3.057, 8.586, -11.799], [-1.51, 2.672, -10.514], [4.59, 2.679, -10.501], [-3.074, 5.402, -10.483], [-3.089, 10.645, -10.418], [1.533, 2.7, -10.399], [-0.021, 10.634, -10.368], [-1.504, 7.967, -10.286], [-0.044, 5.309, -10.249], [1.52, 0.893, -9.845], [-1.549, 11.55, -9.828], [3.084, 3.566, -9.801], [1.558, 6.248, -9.805], [0.002, 8.888, -9.737], [-3.081, 8.878, -9.744], [-0.007, 3.536, -9.72], [-1.556, 6.218, -9.682], [-4.624, 11.547, -7.914], [3.078, 3.562, -7.907], [-1.544, 11.55, -7.901], [1.544, 6.226, -7.892], [0.002, 8.88, -7.85], [-0.004, 3.543, -7.853], [-3.081, 8.873, -7.854], [-1.546, 6.215, -7.819], [-3.082, 12.434, -7.287], [-4.62, 9.772, -7.276], [1.54, 4.448, -7.266], [-1.544, 9.774, -7.26], [0.001, 1.767, -7.256], [0.005, 7.104, -7.241], [-1.541, 4.436, -7.235], [-3.083, 7.108, -7.225], [-3.08, 12.432, -5.372], [0.0, 1.772, -5.358], [-1.542, 9.773, -5.354], [-4.618, 9.772, -5.363], [0.005, 7.103, -5.344], [-3.08, 7.107, -5.336], [1.54, 4.443, -5.361], [-1.542, 4.435, -5.343], [-1.541, 11.548, -4.734], [1.539, 0.888, -4.732], [-0.005, 8.881, -4.723], [-3.08, 8.885, -4.727], [1.537, 6.213, -4.72], [-1.537, 6.216, -4.723], [3.074, 3.55, -4.733], [0.002, 3.551, -4.73], [-1.538, 11.543, -2.832], [1.538, 0.888, -2.832], [0.0, 8.879, -2.832], [-3.076, 8.879, -2.832], [1.538, 6.215, -2.832], [-1.538, 6.215, -2.832], [3.076, 3.552, -2.832], [0.0, 3.552, -2.832], [0.0, 10.655, -2.209], [-3.076, 10.655, -2.209], [-3.076, 5.327, -2.209], [-1.538, 7.991, -2.209], [-1.538, 2.664, -2.209], [0.0, 5.327, -2.209], [0.0, 0.0, -2.209], [1.538, 2.664, -2.209], [0.0, 10.655, -0.315], [-3.076, 10.655, -0.315], [-3.076, 5.327, -0.315], [-1.538, 7.991, -0.315], [-1.538, 2.664, -0.315], [0.0, 5.327, -0.315], [0.0, 0.0, -0.315], [1.538, 2.664, -0.315], [-1.538, 11.543, 0.315], [1.538, 0.888, 0.315], [0.0, 8.879, 0.315], [-3.076, 8.879, 0.315], [1.538, 6.215, 0.315], [-1.538, 6.215, 0.315], [3.076, 3.552, 0.315], [0.0, 3.552, 0.315], [-1.538, 11.543, 2.203], [1.538, 0.888, 2.203], [0.0, 8.879, 2.203], [-3.076, 8.879, 2.203], [1.538, 6.215, 2.203], [-1.538, 6.215, 2.203], [3.076, 3.552, 2.203], [0.0, 3.552, 2.203], [-3.076, 12.431, 2.826], [0.0, 1.776, 2.826], [-1.538, 9.767, 2.826], [-4.614, 9.767, 2.826], [0.0, 7.103, 2.826], [-3.076, 7.103, 2.826], [1.538, 4.44, 2.826], [-1.538, 4.44, 2.826], [-3.069, 12.433, 4.741], [0.007, 1.78, 4.75], [-1.538, 9.765, 4.718], [-4.615, 9.769, 4.733], [-0.003, 7.098, 4.716], [-3.087, 7.095, 4.71], [1.548, 4.436, 4.732], [-1.538, 4.436, 4.726], [-1.538, 11.54, 5.363], [1.55, 0.891, 5.39], [-0.012, 8.868, 5.325], [-3.074, 8.872, 5.321], [1.538, 6.207, 5.333], [-1.549, 6.216, 5.329], [3.084, 3.55, 5.388], [0.01, 3.564, 5.377], [-3.068, 8.824, 7.202], [-1.597, 6.232, 7.222], [1.542, 6.233, 7.229], [-0.019, 8.85, 7.224], [-0.022, 3.589, 7.286], [-1.502, 11.527, 7.274], [-4.6, 11.522, 7.303], [3.112, 3.57, 7.311], [0.018, 10.625, 7.779], [1.513, 7.978, 7.804], [-0.034, 5.391, 7.842], [-1.536, 2.685, 7.854], [-1.549, 7.987, 7.866], [-3.046, 10.594, 7.87], [-6.125, 10.636, 7.893], [1.538, 2.679, 7.911], [-0.202, 6.174, 9.556], [-2.767, 10.097, 9.651], [1.438, 7.768, 9.753], [1.5, 2.743, 9.771], [-1.555, 8.109, 9.972], [-4.157, 7.412, 9.912], [-1.564, 3.073, 10.091], [-5.912, 10.544, 10.149], [0.725, 4.55, 10.852], [-3.513, 11.827, 10.891], [-1.464, 5.672, 11.408], [-3.757, 9.383, 11.566], [0.393, 2.144, 11.666], [0.756, 7.092, 12.077], [-1.413, 10.695, 12.047], [2.78, 3.529, 12.176], [-2.092, 7.794, 12.851], [-0.127, 4.255, 13.235], [-4.234, 11.344, 13.269], [-4.674, 8.653, 14.48], [-0.614, 1.58, 14.656], [-2.647, 5.182, 14.548], [-2.373, 9.936, 14.474], [1.671, 2.908, 14.584], [-0.383, 6.547, 14.502], [-4.759, 10.991, 15.786], [-0.666, 3.926, 15.848], [-2.64, 7.52, 15.587], [-2.463, 12.264, 15.885], [1.56, 5.272, 15.848], [-0.389, 8.83, 15.965], [1.063, 2.508, 17.188], [-1.105, 6.129, 17.163], [-3.083, 9.551, 17.142], [-5.704, 10.445, 18.349], [-1.628, 3.304, 18.315], [-3.698, 6.971, 18.54], [-3.431, 11.745, 18.431], [0.653, 4.692, 18.394], [-1.378, 8.266, 18.59]]}}], "notes_on_the_results": {"notes": ["the search could add or remove atoms at the chemical potentials given, as if from a reservoir, and the interface energy includes what that gained; had the two crystals been their only source, with pure elements left over, the same cells would give 2.01 J/m², or less if those elements reacted in turn"]}, "run_times": ["structure search with the learned potential PET-MAD, 3 runs (136 to 216 atoms): 751 to 1,077 s each on 16 vCPUs (AMD EPYC).", "r²SCAN relaxation in our DFT code, 3 runs (136 to 216 atoms): 91 to 213 s each on 16 vCPUs (AMD EPYC).", "r²SCAN single point in our DFT code (136 atoms): 824 s on 16 vCPUs (Intel Xeon).", "r²SCAN single point in our DFT code, 2 runs (185 to 216 atoms): 129 to 237 s each on 16 vCPUs (AMD EPYC)."]}